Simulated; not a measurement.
{"formula": "La2Ni4BiAs3", "space_group": "P-4m2", "property": "band gap", "method": {"name": "HSE06, without phonons or spin–orbit coupling, but for the values that name the coupling", "program": "dft", "known_error": "In our tests HSE06 closed several narrow gaps, of up to 0.3 eV, and an optical one of 0.75 eV. A zero can also be false where the real crystal has a lower symmetry."}, "structure": {"cell": {"a": 4.326, "c": 9.759}, "sites": [["La", "2g", 0, 0.5, 0.2276], ["Ni", "1a", 0, 0, 0], ["Ni", "1b", 0.5, 0.5, 0], ["Ni", "2g", 0, 0.5, 0.6372], ["Bi", "1c", 0.5, 0.5, 0.5], ["As", "1d", 0, 0, 0.5], ["As", "2g", 0, 0.5, 0.8788]], "relaxed_in": "r²SCAN", "starting_structure": "a calculated one from the Alexandria database"}, "values": {"band_gap_eV": 0.0, "band_gap_with_spin_orbit_eV": 0.0}, "ground_state": {"method": "r²SCAN", "program": "dft", "energy_above_hull_meV_per_atom": 87, "band_gap_eV": 0.0, "band_gap_with_spin_orbit_eV": 0.0, "magnetic_order": "none"}, "notes_on_the_results": {"notes": ["When HSE06 is made self-consistent with spin–orbit coupling, there is still no gap."]}, "run_times": {"this_property": ["HSE06 single point with band energies (10 atoms, 147 k-points, bands at 9 k-points): 55 s on 16 vCPUs (AMD EPYC).", "r²SCAN+SOC single point with band energies (10 atoms, 144 k-points, with a search for the band edges over many further k-points): 30 s on 16 vCPUs (AMD EPYC).", "HSE06+SOC single point with band energies (10 atoms, 147 k-points, bands at 3 k-points): 4.7 min on 32 vCPUs (AMD EPYC).", "Together these used 2.9 vCPU-hours."]}}